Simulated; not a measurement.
{"series": "The resistance of grain boundaries in Al3Sc (L12): symmetric tilt about [11-2]", "what_changes": "the tilt angle, which is 0° on (1-10). A member keeps its usual name, which may be another description of the same boundary.", "about": "These values are gathered from the members' own records, and the series may have further members that aren't given here. A pair of members is compared in the methods that have both. The methods disagree on it if two put it in opposite orders, each by more than any stated margin, and it's otherwise too close to tell if one is within that margin. Signs are counted likewise. A percentage is null where the mean size is within the margin. Agreement between methods doesn't show that they're right.", "quantities": [{"quantity": "the specific resistance at 300 K, in fΩ m²", "methods_and_checks": ["Landauer transmission from plane-wave DFT, in r²SCAN, PBEsol and LAK (the meta-GGA of Lebeda, Aschebrock and Kümmel), across one flat, ordered boundary that r²SCAN relaxed from potentials' proposals. The resistance leaves out the perfect crystals' ballistic one. We found no usable measurement of the resistance of a boundary or fault in such a compound. On elemental metals' clean boundaries this method missed its lab check, as in earlier studies, since real polycrystals resisted up to several times as much."], "members": [{"member": "Σ21 (4-21)[11-2] symmetric tilt boundary, at 44.4°", "r²SCAN": 1.59, "PBEsol": 1.57, "LAK": 1.6}, {"member": "Σ11 (113)[1-10] symmetric tilt boundary, at 63.0°", "r²SCAN": 1.74, "PBEsol": 1.72, "LAK": 1.78}, {"member": "Σ15 (5-12)[11-2] symmetric tilt boundary, at 78.5°", "r²SCAN": 1.49, "PBEsol": 1.48, "LAK": 1.51}, {"member": "Σ5 (210)[001] symmetric tilt boundary, at 101.5°", "r²SCAN": 1.54, "PBEsol": 1.48, "LAK": 1.57}, {"member": "Σ35 (513)[11-2] symmetric tilt boundary, at 122.9°", "r²SCAN": 1.99, "PBEsol": 1.96, "LAK": 2.02}, {"member": "Σ7 (321)[-111] symmetric tilt boundary, at 135.6°", "r²SCAN": 1.87, "PBEsol": 1.83, "LAK": 1.9}, {"member": "Σ29 (423)[11-2] symmetric tilt boundary, at 149.6°", "r²SCAN": 1.97, "PBEsol": 1.94, "LAK": 2.0}, {"member": "Σ3 (111)[1-10] symmetric tilt boundary, at 180°", "r²SCAN": 0.71, "PBEsol": 0.722, "LAK": 0.706}], "agreement": {"margin": 0.02, "all methods": {"on_each_member's_sign": {"agree": 8, "disagree": 0}, "on_each_pair's_order": {"agree": 26, "disagree": 0, "too_close_to_tell": 2}}, "PBEsol against r²SCAN": {"on_each_member's_sign": {"agree": 8, "disagree": 0}, "on_each_pair's_order": {"agree": 26, "disagree": 0, "too_close_to_tell": 2}, "mean_difference": -0.0248, "mean_absolute_difference_as_percent_of_the_mean_size": 1.7, "mean_absolute_difference_in_changes_between_members_as_percent_of_their_mean_size": 5.6}, "LAK against r²SCAN": {"on_each_member's_sign": {"agree": 8, "disagree": 0}, "on_each_pair's_order": {"agree": 27, "disagree": 0, "too_close_to_tell": 1}, "mean_difference": 0.0232, "mean_absolute_difference_as_percent_of_the_mean_size": 1.5, "mean_absolute_difference_in_changes_between_members_as_percent_of_their_mean_size": 3.5}}}]}